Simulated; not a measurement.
{"formula": "CuCr2(P2O7)2", "space_group": "P2_1/c", "property": "Bader charges", "method": {"name": "r²SCAN+U (U = 3 eV on Cu and 1 eV on Cr), with Bader's analysis of the density", "program": "our DFT code", "known_error": "In our tests on over 100 crystals, our DFT code's and VASP's mean charges of an element differed by 0.01 e in the median, and by about 0.3 e at most, in perchlorates, where our DFT code's match a calculation with all the electrons."}, "notes": ["Sites are numbered by element in the order of the structure's list, and are given only where an element's atoms differ by 0.05 e or more.", "A Bader charge is not an oxidation state: in a salt it's usually smaller, and in an alloy it also counts how the atoms share the space.", "Our own script averages the atoms' charges, and gives any maximum of the density on a bond between two like atoms of a non-metal or metalloid to those atoms.", "The remaining notes are on the crystal's structure and ground state.", "In our tests on ten oxides and oxychlorides of divalent Cu, the gap in r²SCAN with a U missed measured ones by 0.4 eV on average, and was from 1.0 too narrow to 0.4 too wide.", "r²SCAN+U can choose the wrong magnetic order, or give one to a crystal that really has none."], "values": {"mean_charges_e": {"Cu": 1.29, "Cr": 2.03, "P": 3.9, "O": -1.5}, "charges_of_unlike_sites_e": {"O1": -1.5, "O2": -1.43, "O3": -1.5, "O4": -1.46, "O5": -1.59, "O6": -1.51, "O7": -1.48}, "mean_basin_volumes_Å3": {"Cu": 12.7, "Cr": 7.6, "P": 2.8, "O": 15.3}}, "structure": {"cell": {"a": 6.565, "b": 5.137, "c": 16.544, "beta": 111.15}, "sites": [["Cu", "2a", 0, 0, 0], ["Cr", "4e", 0.2111, 0.2449, 0.8841], ["P", "4e", 0.1146, 0.2532, 0.6698], ["P", "4e", 0.4564, 0.2232, 0.5965], ["O", "4e", 0.0225, 0.5394, 0.8859], ["O", "4e", 0.0451, 0.5187, 0.6213], ["O", "4e", 0.1229, 0.2223, 0.2603], ["O", "4e", 0.2615, 0.2, 0.0127], ["O", "4e", 0.3592, 0.222, 0.6725], ["O", "4e", 0.3645, 0.5798, 0.3801], ["O", "4e", 0.4757, 0.0531, 0.4108]], "relaxed_in": "r²SCAN+U (U = 3 eV on Cu and 1 eV on Cr)", "starting_structure": "a guess, made by putting other elements into another crystal's structure, and relaxing or resizing it with learned potentials"}, "ground_state": {"method": "r²SCAN+U", "program": "our DFT code", "energy_above_hull_meV_per_atom": 0, "magnetic_order": "antiferromagnetic"}, "notes_on_the_results": {"notes": ["The basins leave out 2% of the cell, where the density is under 0.001 electrons per bohr³."]}, "run_times": {"this_property": ["Our DFT code, r²SCAN+U single point with Bader charges (84 atoms, 40 k-points, spin-polarised): 3.2 min on 16 vCPUs (AMD EPYC)."]}}